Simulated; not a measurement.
{"formula": "BaGa2Ge2O8", "space_group": "P2_1/c", "property": "point defect", "of": {"defect": "Ge on Ga's site", "site": ["Ga", "4e", 0.0712, 0.6919, 0.0615]}, "method": {"name": "HSE06 supercell at one k-point, with the atoms held where r²SCAN left them after a search in PBEsol, and corrected for its size", "program": "VASP 6.6.1, with our DFT code for the band gap and the permittivities, and pydefect 0.10.1 for the correction", "known_error": "This sort of defect wasn't checked systematically, but donors' levels deeper than 0.1 eV were 0.3 eV from measured ones on average, and anion vacancies' 0.5 eV."}, "notes": ["Only the nearest neighbours are listed, so longer bonds may be left out.", "The remaining notes are on the crystal's structure and ground state.", "The gap in r²SCAN is typically 20 to 30% too narrow, by our tests."], "caution": "Some of these results are doubtful; see the notes after them.", "values": {"host_band_gap_eV": 5.32, "stable_charges": null, "transition_levels": [{"charges": "+1/-1", "above_valence_band_eV": null, "below_conduction_band_eV": null}]}, "structure": {"cell": {"a": 8.794, "b": 9.954, "c": 9.372, "beta": 90.32}, "sites": [["Ba", "4e", 0.2499, 0.0879, 0.1087], ["Ga", "4e", 0.0712, 0.6919, 0.0615], ["Ga", "4e", 0.4328, 0.0798, 0.7288], ["Ge", "4e", 0.0628, 0.0835, 0.7355], ["Ge", "4e", 0.4386, 0.6961, 0.065], ["O", "4e", 0.006, 0.0771, 0.3027], ["O", "4e", 0.0587, 0.6336, 0.6257], ["O", "4e", 0.0629, 0.1916, 0.5898], ["O", "4e", 0.2447, 0.0879, 0.8137], ["O", "4e", 0.2609, 0.6433, 0.0065], ["O", "4e", 0.4297, 0.1906, 0.5746], ["O", "4e", 0.4411, 0.6363, 0.624], ["O", "4e", 0.4928, 0.0896, 0.2992]], "relaxed_in": "r²SCAN", "starting_structure": "a measured one from the Crystallography Open Database"}, "ground_state": {"method": "r²SCAN", "program": "our DFT code", "energy_above_hull_meV_per_atom": 0, "magnetic_order": "none"}, "notes_on_the_results": {"notes": ["Charges from +1 to −1 were calculated, in a supercell of 104 atoms whose images lie 12.8 Å apart. There, at one mean-value k-point, away from Γ, VASP relaxed 14 defect structures with PBEsol, and then, with r²SCAN, the best at each charge that the defect held. A relaxation stops, often at its first step in the second functional, once it is predicted to gain under 4 meV more in the first or 8 meV in the second, and that gain is counted. One that runs out of steps may have up to 50 meV left. The size correction (after Kumagai and Oba) uses a static permittivity of 7.1 to 7.3 by axis. Of two sites it is on the one that is lowest at a charge of +1, by 0.02 eV in PBEsol. Its other charges were started only there, and on another site its levels may differ.", "VASP then ran HSE06 on three of the defect's structures and on the perfect cell, with the atoms held. Those are the states that were stable in r²SCAN or might become so, and the hybrid hasn't tested any other charge. The valence-band top is the perfect cell's highest level, moved by r²SCAN's step from its k-point to the true top, and the gap of 5.3 eV is HSE06's by our DFT code.", "As the Fermi level rises through the gap, the defect's charge seems to go from +1 to −1. (+1/−1) isn't settled: at a charge of 0, the study in r²SCAN, with self-interaction taken out, traps its electron, and the hybrid binds it less than that study does, and by under 0.6 eV if at all, on a structure from that study. Whatever that state's energy, the charges +1 and −1 cross 4.73 eV above the valence-band top and 0.59 eV below the conduction-band bottom, so the donor level is at least that deep. The charge of −1 may not be stable at all, since the state at a charge of 0 may lie lower.", "Counting from the valence-band top, the study from r²SCAN's energies, in the same gap, has (+1/0) at 4.31 eV; (0/−1) unsettled at 4.81 eV. That study's energy at a charge of 0 isn't plain r²SCAN's, whose self-interaction tends to spread a carrier. The trapped electron's energy is taken from its orbital, as calculated in the same structure without that carrier. Not all of that study's levels are settled.", "At a charge of +1, it has 4 O at 1.77 Å, where Ga had 4 O at 1.81 to 1.84 Å. At a charge of −1, it has 3 O at 1.91 Å, where Ga had 4 O at 1.81 to 1.84 Å (of which 1 O is now 2.90 Å away), and lies 0.3 Å off the site, and one O atom has moved 1.4 Å away from the defect's site.", "With self-interaction taken out, the study in r²SCAN traps an electron 1.02 eV from the conduction-band bottom, at a charge of 0. Methods can differ by half an eV or more on such a carrier, even on one structure.", "These further numbers aren't settled. A state at a charge of 0 isn't counted, since a carrier is bound less than in r²SCAN with its self-interaction taken out. If it is counted, then by HSE06's own states, at +1, 0 and −1, the metastable (+1/0) lies 0.22 eV below the conduction-band bottom.", "HSE06 often makes so wide a gap too narrow, by a few tenths of an eV or, in the widest, by over 2 eV, so levels may lie further from one edge or both than is given, and one just inside the true gap may be missed.", "The remaining notes are on the crystal's structure and ground state.", "An estimate puts this formula's other structure higher. It rests on a stored DFT result in our DFT code's r²SCAN+rVV10, shifted by a fit to the scale of our DFT code's r²SCAN. Only the shift depends on a structure that a learned potential relaxed."]}, "run_times": {"this_property": ["Our DFT code, r²SCAN single point (52 atoms, 16 k-points): 18 s on 16 vCPUs (AMD EPYC).", "Our DFT code, HSE06 single point with band energies (52 atoms, 8 k-points, bands at 1 k-point): 3.6 min on 32 vCPUs (AMD EPYC).", "Our DFT code, r²SCAN single point with band energies (52 atoms, 24 k-points, bands at 4 k-points): 23 s on 16 vCPUs (AMD EPYC).", "Our DFT code, r²SCAN DFPT Γ-point phonons, permittivity and Born charges with their ground state (52 atoms, 16 k-points, further k-points of its own for the field's response): 4.8 min on 16 vCPUs (AMD EPYC).", "pydefect, finite-size charge corrections, 20 runs: 2 to 4 s each on 4 vCPUs (AMD EPYC), summing to 54 s.", "Its runs, timed or not, include those on the perfect crystal, and the semilocal search for the defect's structures."]}}